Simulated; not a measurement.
{"formula": "Li2MnI4", "space_group": "I-42m", "property": "refractive index and optical absorption", "method": {"name": "r²SCAN+U+rVV10 by independent particles, moved to HSE06's gap, without excitons, local fields, phonons or spin–orbit coupling", "program": "dft", "known_error": "We have no test on magnets, and in our tests on 54 other crystals with direct gaps over 1.2 eV, it missed the refractive index measured below the gap by 3% on average."}, "notes": ["In a magnet one shift for all transitions is crude, and those within an ion's own shell, which colour many such crystals, are missing. Local fields would lower the index and the absorption most for light polarised perpendicular to its layers. In our tests on four layered semiconductors, that index less the one within the layers was 0.2 to 0.6 too high, so a large birefringence may be half the real one, and a small one many times too small or of the wrong sign. If p, d or f levels of I form a band edge, spin–orbit coupling mixes them, which can brighten a weak or forbidden transition, though not one that parity forbids.", "Spin–orbit coupling, which is left out, narrows the band gap by an estimated 0.22 eV, and may move the onsets by as much.", "The onsets share the error of HSE06's gap. We have no test on such salts of divalent manganese, and in our tests on ten ionic halides without moments, to which it gave 4 to 6 eV, HSE06 was 1.1 to 2.6 eV narrower than the measured band gap.", "The remaining notes are on the crystal's structure and ground state.", "In our tests on five chlorides and bromides, the gap in r²SCAN with a U was up to 1.5 eV too narrow.", "With spin–orbit coupling a gap in r²SCAN+U+rVV10 is usually too narrow, so it needn't be nearer the real one than the gap without.", "r²SCAN+U+rVV10 can choose the wrong magnetic order, or give one to a crystal that really has none."], "caution": "The crystal's structure or ground state is in some doubt; see the notes after the results.", "structure": {"cell": {"a": 6.868, "c": 10.464}, "sites": [["Li", "4c", 0, 0.5, 0], ["Mn", "2a", 0, 0, 0], ["I", "8i", 0.2416, 0.2416, 0.132]], "relaxed_in": "r²SCAN+U+rVV10 (U = 1.7 eV on Mn)", "starting_structure": "a calculated one from the Alexandria database"}, "values": {"refractive_index_at_long_wavelengths": 1.89, "electronic_permittivity": 3.58, "refractive_index_at_589_nm": 1.94, "refractive_index_at_589_nm_by_polarisation": {"across c": 1.96, "along c": 1.92}, "birefringence_at_long_wavelengths": 0.04, "birefringence_at_589_nm": 0.043, "abbe_number": 24, "onset_of_direct_absorption_at_1_per_μm_eV": 4.6, "onset_above_band_gap_eV": 0.11, "onset_of_direct_absorption_at_10_per_μm_eV": 4.77, "direct_absorption_at_589_nm_per_μm": 0, "efficiency_of_an_ideal_solar_cell_0.5_μm_thick_by_direct_absorption_percent": 0.0}, "ground_state": {"method": "r²SCAN+U+rVV10", "program": "dft", "energy_above_hull_meV_per_atom": 53, "magnetic_order": "antiferromagnetic"}, "notes_on_the_results": {"notes": ["Every transition is moved up by 0.67 eV, which makes the least direct gap 4.50 eV, as in HSE06. That is also its band gap, to within 0.02 eV.", "The transition across r²SCAN+U+rVV10's least direct gap is weak: its Kane energy 2|p|²/m is 0.20 eV, as a mean over polarisations (0.14 across c and 0.32 along c). That is summed over the 5 transitions within about 0.03 eV of the lowest. The first transition at that point whose mean Kane energy is 1 eV or more lies 0.46 eV higher.", "The polarisations' onsets lie close together: their spread, from where one reaches 1 per μm to where all do, is 0.02 eV.", "Up to 12 eV, the mean ε₂, smoothed by 0.1 eV, has peaks of 3.3 at 5.7 eV, 8.1 at 7.5 eV and 7.2 at 8.1 eV.", "The remaining notes are on the crystal's structure and ground state.", "The crystal's relaxation moved far from the starting structure.", "Another structure of this formula, one built by analogy in space group Cmmm, lies 52 meV per atom below the crystal."]}, "run_times": {"this_property": ["HSE06 single point with band energies (14 atoms, 18 k-points, bands at 8 k-points, spin-polarised): 75 s on 16 vCPUs (AMD EPYC).", "r²SCAN+U+rVV10 single point with independent-particle optics (14 atoms, 100 k-points, 50-point k-mesh for the optics, 183 bands, k·p interpolation between the k-points, spin-polarised): 69 s on 16 vCPUs (AMD EPYC).", "r²SCAN+U+rVV10 single point with independent-particle optics (14 atoms, 100 k-points, 1 k-point for the optics, 50 empty bands, spin-polarised): 64 s on 16 vCPUs (AMD EPYC).", "Together these used 55 vCPU-minutes."]}}